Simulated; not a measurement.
{"formula": "Ba3Sr4O7", "space_group": "Immm", "property": "Raman spectrum", "method": {"name": "harmonic modes at Γ, from force constants, Born charges and Raman tensors by perturbation theory in r²SCAN, with Placzek's formula for a powder's areas at 532 nm and 300 K, off resonance", "program": "The DFT code, with our own scripts for the modes, their symmetries and their areas", "known_error": "In our tests on 40 insulators, half of 110 measured Raman lines were met within 1.4%, and nine in ten within 7%; the line of largest area was the one that is measured strongest in 8 of 10 crystals (whose spectra we took from memory), and no efficiency was set against a measured one."}, "notes": ["Strongest means of largest area. Widths aren't calculated, and a narrow line may stand taller.", "Only a few kinds of bond are examined in naming a mode's motion, so it may also stretch others.", "The remaining notes are on the crystal's structure and ground state.", "The gap in r²SCAN is typically 20 to 30% too narrow, by our tests."], "caution": "Some of these results are doubtful; see the notes after them.", "structure": {"cell": {"a": 3.763, "b": 5.336, "c": 26.466}, "sites": [["Ba", "2a", 0, 0, 0], ["Ba", "4i", 0, 0, 0.1451], ["Sr", "4i", 0, 0, 0.2852], ["Sr", "4i", 0, 0, 0.4282], ["O", "2d", 0.5, 0, 0.5], ["O", "4j", 0.5, 0, 0.0735], ["O", "4j", 0.5, 0, 0.2221], ["O", "4j", 0.5, 0, 0.3597]], "relaxed_in": "r²SCAN", "starting_structure": "a calculated one from the Materials Project"}, "values": {"lines_allowed_by_symmetry": 18, "strongest_line_cm-1": 240, "strongest_line_percent_of_area": 32, "strongest_line_efficiency_1e-9_per_cm_per_sr": 9.1, "total_efficiency_1e-9_per_cm_per_sr": 28, "lines": [{"frequency_cm-1": 55, "symmetry": "B2g", "area_percent_of_strongest": 5, "kinetic_energy_and_motion": "Ba 75%, Sr 23%"}, {"frequency_cm-1": 63, "symmetry": "B3g", "area_percent_of_strongest": "<1", "kinetic_energy_and_motion": "Ba 63%, Sr 32%"}, {"frequency_cm-1": 88, "symmetry": "B2g", "area_percent_of_strongest": "<1", "kinetic_energy_and_motion": "Sr 74%, Ba 18%"}, {"frequency_cm-1": 105, "symmetry": "Ag", "area_percent_of_strongest": 49, "kinetic_energy_and_motion": "Ba 87%"}, {"frequency_cm-1": 115, "symmetry": "B2g", "area_percent_of_strongest": 8, "kinetic_energy_and_motion": "Sr 94%"}, {"frequency_cm-1": 119, "symmetry": "B3g", "area_percent_of_strongest": 2, "kinetic_energy_and_motion": "Sr 74%, O 21%; stretches Sr–O"}, {"frequency_cm-1": 135, "symmetry": "Ag", "area_percent_of_strongest": 52, "kinetic_energy_and_motion": "Sr 93%"}, {"frequency_cm-1": 137, "symmetry": "B3g", "area_percent_of_strongest": 3, "kinetic_energy_and_motion": "Sr 61%, O 31%; stretches Sr–O"}, {"frequency_cm-1": 149, "symmetry": "B2g", "area_percent_of_strongest": 30, "kinetic_energy_and_motion": "O 91%; stretches Sr–O"}, {"frequency_cm-1": 168, "symmetry": "B3g", "area_percent_of_strongest": "<1", "kinetic_energy_and_motion": "O 56%, Ba 22%, Sr 21%"}, {"frequency_cm-1": 177, "symmetry": "Ag", "area_percent_of_strongest": 10, "kinetic_energy_and_motion": "Sr 90%"}, {"frequency_cm-1": 240, "symmetry": "Ag", "area_percent_of_strongest": 100, "kinetic_energy_and_motion": "O 97%; stretches Sr–O"}, {"frequency_cm-1": 250, "symmetry": "B3g", "area_percent_of_strongest": 2, "kinetic_energy_and_motion": "O 93%; stretches Sr–O and Ba–O"}, {"frequency_cm-1": 253, "symmetry": "B2g", "area_percent_of_strongest": 8, "kinetic_energy_and_motion": "O 98%; stretches Ba–O"}, {"frequency_cm-1": 276, "symmetry": "B3g", "area_percent_of_strongest": 33, "kinetic_energy_and_motion": "O 94%; stretches Ba–O"}, {"frequency_cm-1": 282, "symmetry": "B2g", "area_percent_of_strongest": "<1", "kinetic_energy_and_motion": "O 99%; stretches Ba–O and Sr–O"}, {"frequency_cm-1": 368, "symmetry": "Ag", "area_percent_of_strongest": 2, "kinetic_energy_and_motion": "O 98%; stretches Ba–O and Sr–O"}, {"frequency_cm-1": 429, "symmetry": "Ag", "area_percent_of_strongest": 4, "kinetic_energy_and_motion": "O 92%; stretches Ba–O"}], "optical_modes_by_where_symmetry_allows_them": {"Raman": "6Ag + 6B2g + 6B3g", "infrared": "7B1u + 7B2u + 7B3u"}, "mean_electronic_permittivity": 3.7}, "ground_state": {"method": "r²SCAN", "program": "dft", "energy_above_hull_meV_per_atom": 36, "magnetic_order": "none"}, "notes_on_the_results": {"notes": ["In the vibration at 240 cm⁻¹, with the largest move of an atom taken as 0.1 Å, the first-order changes of length include −0.07 to +0.08 Å for Sr–O (2.52 to 2.73 Å long, and changing most at 2.73) and −0.03 to +0.06 Å for Ba–O (2.67 to 2.77 Å long, and changing most at 2.77).", "For the three strongest lines, the sites with at least 15% of the kinetic energy are: O4 (51%) and O3 (37%) in the Ag line at 240 cm⁻¹; Sr2 (55%) and Sr1 (38%) in the Ag line at 135 cm⁻¹; Ba2 (87%) in the Ag line at 105 cm⁻¹. An element's sites are numbered in the structure's order.", "With a least direct gap of only 2.88 eV in r²SCAN, the Raman strengths are rough, and in our test a gap of 1.2 eV gave ZnO the wrong strongest line. They grow fast as a gap narrows, so any error in the gap shows in them, and a laser of 2.33 eV that is near the real gap, or above it, gives other strengths, by resonance.", "A separate calculation of its harmonic spectrum, by frozen waves, found no imaginary mode at its own wavevectors."]}, "run_times": {"this_property": ["r²SCAN DFPT Γ-point phonons, permittivity and Born charges with their ground state (14 atoms, 49 k-points, further k-points of its own for the field's response): 91 s on 4 vCPUs (Intel Xeon 6975P-C).", "r²SCAN DFPT Raman tensors and χ⁽²⁾ with their ground state (14 atoms, 49 k-points, further k-points of its own for the field's response): 2.0 min on 16 vCPUs (AMD EPYC).", "Together these used 38 vCPU-minutes."]}}